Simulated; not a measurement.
{"material": "amorphous Zn₀.₆Ho₀.₄O₁.₂ on GaN", "family": "amorphous insulators on GaN and silicon carbide", "design": {"channel": "GaN", "host": "Zn", "guest": "Ho", "share": 0.4, "nitrogen": 0}, "what": "one cell of amorphous Zn₀.₆Ho₀.₄O₁.₂", "formula": "Ho22Zn33O66", "method": "Quenched from the melt with the learned potential PET-MAD, which also gave the vibrations, and relaxed with its cell in r²SCAN (our DFT code). The gap with vibrations is from one snapshot, so its difference from the gap at rest is noisy. A gap is at Γ. It passes over one filled level for every 20 anions, and up to as many empty ones that are spread over fewer than ten atoms. The optical permittivity is from r²SCAN in VASP.", "check_against_measurements": {"summary": "Barriers for holes were compared with 18 photoemission values from three groups, mostly of simple oxides on GaN. A change of insulator within one group's values was 0.63 eV off, against 1.03 eV for predicting no change, but among the metal oxides alone it was hardly better than predicting no change. Barriers for electrons failed the same check (1.6 eV off, no better than no change), and oxynitrides, the interface's own dipole and the other properties are unchecked.", "properties": {"barrier for holes": {"bar": "missed, with an error in a change of 0.63 eV, where 0.5 was allowed and predicting no change gives 1.03", "least_change_taken_as_resolved": "0.65 eV"}}, "failed": {"barrier for electrons": "an error in a change of 1.63 eV, against a bar of 0.50 and 1.60 for predicting no change"}}, "known_limit": "Against 12 measured cases on GaN and SiC, ten of this method's conduction edges were within about 0.8 eV, as often high as low. MgO's was about 3 eV too low, and that of an oxide of Al and Ti 1.5 eV too high. So a change in the barrier for electrons between insulators was no better than predicting none. Where our DFT code holds a lanthanide's 4f shell in the core, it uses pslibrary's PAW files with an added f projector. That projector was set by agreement with VASP, so a repeat in VASP isn't wholly independent.", "caveats": ["The learned potential treated Ho as Y. DFT has Ho with its 4f shell in the core, so the edges leave out any 4f levels.", "By our own rule, a cell is partly crystallised if its cations' strongest Bragg peak is over half a perfect crystal's. Glassy ones have 0.15 to 0.4 of it, and some lie between.", "The hybrid's gaps of these glasses can miss those of real films by about 2 eV either way. Silica's is 9.9 eV against a measured 8.9 (Afanas'ev and Stesmans, 2000), and MgO's barriers on GaN are 2.3 eV for holes and 0.1 for electrons, against a measured 1.2 and 2.8 (Supardan and colleagues, 2019)."], "quench_ps": 15.3, "partly_crystallised": false, "density_g_cm3": 6.795, "optical_permittivity_zz": 3.713, "gap_ev": {"r2scan": 2.423, "hse06": 3.576, "dielectric_dependent_pbe0": 4.489, "dielectric_dependent_pbe0_with_vibrations": 4.127}, "cations": {"Ho": {"anions_around": 6.182, "median_bond_angstrom": 2.272}, "Zn": {"anions_around": 3.939, "median_bond_angstrom": 1.974}}, "largest_force_left_ev_angstrom": 0.026, "structure_from_learned_potential": {"lattice_angstrom": [[11.941, 0.0, 0.0], [0.0, 11.941, 0.0], [0.0, 0.0, 11.941]], "sites_fractional": [["O", 0.1199, 0.7634, 0.2022], ["O", 0.9366, 0.6162, 0.1287], ["O", 0.0482, 0.9458, 0.7177], ["O", 0.1452, 0.3715, 0.5384], ["O", 0.4114, 0.9841, 0.7544], ["O", 0.1673, 0.4905, 0.2508], ["O", 0.359, 0.0653, 0.9782], ["Zn", 0.5054, 0.5053, 0.0579], ["Zn", 0.4629, 0.1175, 0.8719], ["Zn", 0.4221, 0.9388, 0.0484], ["O", 0.9518, 0.0227, 0.2108], ["O", 0.2691, 0.6342, 0.7573], ["O", 0.9744, 0.4911, 0.4148], ["O", 0.5578, 0.8994, 0.3389], ["Ho", 0.2685, 0.7099, 0.587], ["O", 0.6206, 0.1039, 0.9029], ["Zn", 0.1663, 0.9306, 0.0425], ["Ho", 0.9947, 0.1212, 0.3656], ["Zn", 0.781, 0.6819, 0.1163], ["Zn", 0.7843, 0.0178, 0.2347], ["O", 0.2549, 0.1365, 0.5567], ["Zn", 0.2708, 0.0119, 0.8418], ["Zn", 0.1147, 0.0924, 0.6674], ["Ho", 0.584, 0.081, 0.6624], ["Zn", 0.8783, 0.187, 0.5858], ["Zn", 0.7253, 0.39, 0.974], ["Ho", 0.5869, 0.6084, 0.5899], ["Zn", 0.8351, 0.666, 0.8764], ["O", 0.7687, 0.0995, 0.6682], ["Ho", 0.3489, 0.521, 0.3459], ["Ho", 0.242, 0.4733, 0.0791], ["Ho", 0.1376, 0.2474, 0.9248], ["Zn", 0.4312, 0.3087, 0.122], ["O", 0.2447, 0.8871, 0.5441], ["Zn", 0.5228, 0.846, 0.4914], ["Zn", 0.7366, 0.1627, 0.4166], ["Ho", 0.0439, 0.8825, 0.5343], ["O", 0.1709, 0.372, 0.7747], ["O", 0.8138, 0.0124, 0.3964], ["O", 0.3909, 0.6914, 0.2659], ["Zn", 0.1054, 0.382, 0.3688], ["O", 0.7554, 0.0166, 0.0799], ["Ho", 0.5585, 0.7608, 0.2206], ["O", 0.663, 0.7601, 0.5208], ["O", 0.4638, 0.2127, 0.7431], ["Ho", 0.799, 0.4639, 0.7245], ["Zn", 0.8426, 0.4154, 0.466], ["O", 0.0038, 0.0886, 0.5517], ["O", 0.2922, 0.9235, 0.147], ["Zn", 0.8823, 0.9787, 0.7083], ["Ho", 0.5287, 0.3643, 0.5041], ["O", 0.2113, 0.6045, 0.4481], ["Ho", 0.6906, 0.9307, 0.9322], ["Ho", 0.5162, 0.0794, 0.3494], ["O", 0.3326, 0.0833, 0.3317], ["O", 0.8969, 0.3038, 0.6962], ["O", 0.213, 0.873, 0.8919], ["O", 0.5976, 0.1899, 0.4949], ["Zn", 0.2679, 0.2185, 0.4113], ["O", 0.2727, 0.2895, 0.0608], ["O", 0.0839, 0.4284, 0.9798], ["Ho", 0.1204, 0.5462, 0.8268], ["Zn", 0.2765, 0.7794, 0.2174], ["O", 0.3731, 0.3378, 0.4175], ["O", 0.5684, 0.3483, 0.0199], ["O", 0.7141, 0.4553, 0.5532], ["Zn", 0.3429, 0.0091, 0.6095], ["Zn", 0.4798, 0.8358, 0.7469], ["Ho", 0.0417, 0.6247, 0.3008], ["Zn", 0.0441, 0.3546, 0.6664], ["O", 0.0825, 0.7115, 0.6006], ["O", 0.0149, 0.872, 0.0117], ["O", 0.1345, 0.2308, 0.3163], ["O", 0.6748, 0.1447, 0.2664], ["Zn", 0.0243, 0.8847, 0.2585], ["O", 0.187, 0.6368, 0.9923], ["O", 0.4356, 0.4091, 0.6516], ["Ho", 0.6451, 0.1724, 0.0849], ["O", 0.8675, 0.258, 0.4336], ["Zn", 0.0853, 0.5385, 0.5401], ["O", 0.3945, 0.4873, 0.934], ["O", 0.4863, 0.9987, 0.5305], ["Zn", 0.0508, 0.852, 0.8467], ["O", 0.2117, 0.1491, 0.7812], ["O", 0.1291, 0.0921, 0.0466], ["O", 0.8289, 0.5036, 0.9201], ["Zn", 0.2525, 0.9813, 0.4148], ["O", 0.8461, 0.9947, 0.8662], ["Zn", 0.9492, 0.4914, 0.0258], ["O", 0.7881, 0.6563, 0.7132], ["O", 0.8688, 0.8527, 0.598], ["Ho", 0.2754, 0.1259, 0.1544], ["O", 0.4671, 0.1609, 0.1686], ["Zn", 0.7294, 0.8042, 0.668], ["O", 0.1007, 0.9703, 0.3761], ["O", 0.9641, 0.7793, 0.3811], ["O", 0.4033, 0.4572, 0.1784], ["O", 0.7409, 0.7579, 0.2505], ["O", 0.6941, 0.34, 0.8084], ["O", 0.9948, 0.6948, 0.847], ["O", 0.6319, 0.9008, 0.7474], ["O", 0.9776, 0.1809, 0.8962], ["Ho", 0.5176, 0.3777, 0.8209], ["Ho", 0.2902, 0.2924, 0.6575], ["Zn", 0.5783, 0.7092, 0.9668], ["Ho", 0.8087, 0.1918, 0.8364], ["O", 0.7412, 0.7518, 0.9677], ["Ho", 0.9437, 0.0476, 0.0228], ["O", 0.5033, 0.5376, 0.4465], ["O", 0.5748, 0.5523, 0.7683], ["Zn", 0.9458, 0.6883, 0.6771], ["O", 0.6106, 0.6167, 0.0971], ["O", 0.7934, 0.2524, 0.0198], ["Zn", 0.0524, 0.7168, 0.049], ["Zn", 0.2855, 0.732, 0.9054], ["Ho", 0.7896, 0.8315, 0.4097], ["O", 0.5513, 0.8586, 0.0622], ["O", 0.4481, 0.7429, 0.8791], ["Zn", 0.4205, 0.5909, 0.8055], ["O", 0.4519, 0.746, 0.6089], ["O", 0.9902, 0.5164, 0.6843]]}, "structure_after_r2scan": {"lattice_angstrom": [[11.9, 0.15, 0.009], [0.15, 11.916, 0.203], [0.009, 0.203, 11.796]], "sites_fractional": [["O", 0.1257, 0.7687, 0.2008], ["O", 0.9425, 0.6206, 0.1349], ["O", 0.0539, 0.9461, 0.7151], ["O", 0.1346, 0.3767, 0.5435], ["O", 0.4104, 0.9846, 0.7536], ["O", 0.1721, 0.4904, 0.2518], ["O", 0.3568, 0.0737, 0.9708], ["Zn", 0.5118, 0.5013, 0.0679], ["Zn", 0.4602, 0.1144, 0.854], ["Zn", 0.4233, 0.9466, 0.045], ["O", 0.9499, 0.0315, 0.209], ["O", 0.2663, 0.6353, 0.7559], ["O", 0.9713, 0.4986, 0.4149], ["O", 0.5468, 0.9029, 0.3293], ["Ho", 0.2716, 0.7045, 0.5816], ["O", 0.6174, 0.1004, 0.8962], ["Zn", 0.164, 0.932, 0.0474], ["Ho", 0.9926, 0.126, 0.3612], ["Zn", 0.7841, 0.6835, 0.1228], ["Zn", 0.784, 0.0188, 0.2344], ["O", 0.2488, 0.1349, 0.5591], ["Zn", 0.2658, 0.013, 0.8412], ["Zn", 0.1158, 0.0952, 0.664], ["Ho", 0.5886, 0.0785, 0.6526], ["Zn", 0.8772, 0.1919, 0.5772], ["Zn", 0.7406, 0.3737, 0.981], ["Ho", 0.5925, 0.6097, 0.5852], ["Zn", 0.8352, 0.662, 0.8788], ["O", 0.7705, 0.0996, 0.661], ["Ho", 0.3493, 0.5153, 0.3513], ["Ho", 0.2458, 0.4709, 0.0805], ["Ho", 0.1368, 0.2504, 0.9238], ["Zn", 0.4338, 0.3028, 0.1194], ["O", 0.2475, 0.8832, 0.5406], ["Zn", 0.5199, 0.8458, 0.4847], ["Zn", 0.7333, 0.1712, 0.4073], ["Ho", 0.0491, 0.8838, 0.5333], ["O", 0.1653, 0.3774, 0.7766], ["O", 0.8098, 0.0116, 0.397], ["O", 0.3967, 0.6858, 0.2726], ["Zn", 0.0988, 0.3858, 0.3724], ["O", 0.7524, 0.0039, 0.0796], ["Ho", 0.5587, 0.762, 0.2191], ["O", 0.6656, 0.7627, 0.5171], ["O", 0.4806, 0.2184, 0.7206], ["Ho", 0.7887, 0.4677, 0.7301], ["Zn", 0.8411, 0.4199, 0.4676], ["O", 0.0008, 0.0876, 0.5475], ["O", 0.2958, 0.9271, 0.149], ["Zn", 0.8866, 0.979, 0.7031], ["Ho", 0.5198, 0.3599, 0.5399], ["O", 0.208, 0.6065, 0.4423], ["Ho", 0.6946, 0.9273, 0.9286], ["Ho", 0.5155, 0.0821, 0.3457], ["O", 0.3316, 0.0928, 0.3309], ["O", 0.886, 0.3088, 0.6855], ["O", 0.2164, 0.8723, 0.8987], ["O", 0.5945, 0.1942, 0.4898], ["Zn", 0.2637, 0.2206, 0.4128], ["O", 0.2743, 0.2892, 0.0604], ["O", 0.0873, 0.4296, 0.9834], ["Ho", 0.1186, 0.5508, 0.8279], ["Zn", 0.2831, 0.7799, 0.2204], ["O", 0.3623, 0.3374, 0.4566], ["O", 0.5784, 0.343, 0.028], ["O", 0.7119, 0.4572, 0.5563], ["Zn", 0.3433, 0.0076, 0.6052], ["Zn", 0.481, 0.834, 0.7446], ["Ho", 0.0524, 0.6292, 0.3048], ["Zn", 0.0344, 0.3588, 0.6778], ["O", 0.0859, 0.7099, 0.6014], ["O", 0.0133, 0.878, 0.0141], ["O", 0.1286, 0.2371, 0.3189], ["O", 0.672, 0.1455, 0.2596], ["Zn", 0.0264, 0.8903, 0.256], ["O", 0.1898, 0.6347, 0.9919], ["O", 0.41, 0.4241, 0.6818], ["Ho", 0.6421, 0.1608, 0.0768], ["O", 0.8635, 0.2637, 0.4229], ["Zn", 0.0797, 0.5428, 0.5448], ["O", 0.4035, 0.4834, 0.9399], ["O", 0.488, 0.9989, 0.5263], ["Zn", 0.0513, 0.8555, 0.8508], ["O", 0.2119, 0.1558, 0.7799], ["O", 0.1257, 0.0953, 0.0476], ["O", 0.8315, 0.4982, 0.9291], ["Zn", 0.2544, 0.9824, 0.4093], ["O", 0.8484, 0.9964, 0.8636], ["Zn", 0.9551, 0.4973, 0.0345], ["O", 0.784, 0.6575, 0.7163], ["O", 0.8738, 0.8491, 0.5998], ["Ho", 0.2764, 0.1244, 0.1498], ["O", 0.467, 0.1495, 0.1617], ["Zn", 0.7285, 0.8065, 0.6658], ["O", 0.1018, 0.9746, 0.3727], ["O", 0.9703, 0.7831, 0.3818], ["O", 0.4056, 0.4467, 0.1873], ["O", 0.7385, 0.7548, 0.2572], ["O", 0.6977, 0.3359, 0.8186], ["O", 0.9934, 0.6988, 0.8503], ["O", 0.6315, 0.9024, 0.7453], ["O", 0.9806, 0.1845, 0.8822], ["Ho", 0.5205, 0.3705, 0.8323], ["Ho", 0.2788, 0.3006, 0.6525], ["Zn", 0.5776, 0.706, 0.9677], ["Ho", 0.8102, 0.1885, 0.8248], ["O", 0.7404, 0.7479, 0.9699], ["Ho", 0.9383, 0.058, 0.0207], ["O", 0.4952, 0.5277, 0.4629], ["O", 0.5855, 0.5319, 0.7578], ["Zn", 0.9439, 0.6932, 0.6777], ["O", 0.6099, 0.6157, 0.1049], ["O", 0.8022, 0.2254, 0.0181], ["Zn", 0.0569, 0.7201, 0.0494], ["Zn", 0.2915, 0.7276, 0.9007], ["Ho", 0.796, 0.8314, 0.4097], ["O", 0.5487, 0.8557, 0.0542], ["O", 0.4533, 0.7245, 0.8677], ["Zn", 0.4184, 0.5728, 0.7908], ["O", 0.4534, 0.7448, 0.6065], ["O", 0.9825, 0.5213, 0.6923]]}, "run_times": ["r²SCAN and HSE06 on the channel's crystal in our DFT code (4 atoms): 11 s on 16 vCPUs (Intel Xeon).", "melt, quench and vibrations of the glass with PET-MAD, 6 runs (121 atoms): 2,553 to 4,402 s each on 4 vCPUs (AMD EPYC).", "r²SCAN relaxation of the glass in our DFT code, 6 runs (121 atoms): 184 to 1,174 s each on 16 vCPUs (AMD EPYC, Intel Xeon).", "levels of the glass in our DFT code, once with HSE06 and twice with dielectric-dependent PBE0, 6 runs (121 atoms): 358 to 782 s each on 16 vCPUs (AMD EPYC, Intel Xeon).", "melt and quench of the insulator on the channel with PET-MAD, 10 runs (298 atoms): 1,143 to 1,943 s each on 16 vCPUs (AMD EPYC).", "r²SCAN relaxation of the stack in our DFT code, 10 runs (388 atoms): 489 to 1,181 s each on 16 vCPUs (AMD EPYC, Intel Xeon)."]}